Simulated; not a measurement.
{"defect": "interstitial H", "place": "3.6 Å into the amorphous SiO₂ from interface 1, the metal face, (0001), of Al₀.₂₅Ga₀.₇₅N under SiO₂", "stack": "SiO₂ on the polar faces of Al₀.₂₅Ga₀.₇₅N", "series": ["interstitial H in a stack of SiO₂ on the polar faces of Al₀.₂₅Ga₀.₇₅N, by its depth at interface 1, the metal face, (0001), of Al₀.₂₅Ga₀.₇₅N under SiO₂"], "model": "The clean cell has 266 atoms and is 11.5 × 11.5 Å in the plane. It repeats 12 Å of Al₀.₂₅Ga₀.₇₅N and 13 Å of amorphous SiO₂, with no vacuum. In the plane the Al₀.₂₅Ga₀.₇₅N has r²SCAN's lattice constant of GaN (a = 3.184 Å). About a quarter of each plane's cations are Al, at random, but its band edges are an ordered alloy's. The film is one small, fully bonded network of about 2.3 g/cm³, which stands in for the glass. Interface 1 has nine Ga–O and three Al–O bonds to the film. Interface 2 has seven N–Si and four N–Ga bonds to the film, with four Ga atoms in the film beside it. Both faces' bonding was chosen by counting electrons, to fill every bond and to offset the crystal's polarisation. The cell has one threefold Al atom and three threefold O atoms. The cell began with the bonds of a model of SiO₂ on the polar faces of GaN. That is one of 48 networks that were annealed by switching bonds under a model of springs, with six H atoms on chosen sorts of site. The learned potential PET-MAD relaxed the lowest, and r²SCAN chose among eight for a low energy, a clean gap, a small field in the channel and a usual density. The cell was aged until 47 anneals and pushes with PET-MAD proposed nothing that r²SCAN put 0.01 eV lower. r²SCAN then relaxed its atoms and its period. A real interface has many local structures, and this is only one.", "method": "Plane-wave PAW DFT in our DFT code, with waves that fade out about a cutoff of 510 eV and end at 561, the one k-point (¼, ¼, ¼) and 0.01 eV of Gaussian smearing. The meta-GGA r²SCAN and the screened hybrid HSE06 each relaxed all the atoms, at a fixed lattice. The learned potential PET-MAD, which knows no charge, relaxed 74 starts near this site and proposed 19 forms. Rough neutral single points, and then the relaxed states' orbitals, suggested which charges could be stable with the Fermi level between about -1.0 and 5.3 eV on HSE06's scale below. No charge past ±4 was tried, nor past ±2 in a cell that differs from the clean one only by an O atom or an added H. r²SCAN relaxed the likeliest forms, and some that were built by rule, with the charge +1, 0 or −1. In each charge that it held, it also relaxed any new form among the lowest two that another learned potential found from those forms and 32 or more distortions. That search had two rounds, whose starts and forms are counted together, repeats included. The second had more and other distortions, and handed up to twice as many forms to r²SCAN. HSE06 relaxed the lowest of them and further starts, with the charge +1, 0 or −1. Each charge's lowest state was then solved again, in every functional, with a free spin and a search for lower electronic states. A charge counts only if it stays at the defect. Its periodic images are removed by this study's own solution of Komsa and Pasquarello's model, with a Gaussian charge and a fitted dipole between layers of calculated permittivity, lined up at the far atoms. As a check, HSE06 relaxed each state again in a cell of twice the area, without that search. A layer's band edges are calculated apart, in the same functional on a k-mesh, and lined up by the potential at its inner atoms. They are the bulk material's, and lack a thin layer's confinement, though a monolayer's are those of the lone sheet. A crystal's have r²SCAN's shift from spin–orbit coupling, which nothing else has, and a glass's lie in the tails of its bands. No energy has vibrations or temperature.", "known_errors": "Against 10 measured levels of dangling bonds at Si and SiC under SiO₂, HSE06 was 0.58 eV off on average (28% of the gap). That failed our check, as it did no better between like cases than predicting no change. On Si its +1/0 levels were on average 0.31 eV too low (28%), and its 0/−1 levels 0.13 eV too high (12%). On SiC those of a C adatom over a second-layer C, which may not be the measured centre, were 2.01 eV too high (62%). On the hollow site, which was tried afterwards, its +1/0 level was 0.43 eV too low (13%), and its 0/−1 level 0.92 eV too high (28%). Against 46 measured levels of main-group defects in bulk crystals, placed in the middle of such stacks' channels, HSE06 gave a value for 43, and was 0.13 eV off on average (7% of the gap). That missed our marks, but beat predicting no change between like cases. Against 24 measured levels of transition metals placed likewise, HSE06 was 0.18 eV off on average (13% of the gap). That passed our check. Against 9 measured levels in insulators, which are less surely assigned, HSE06 gave a value for 7, and was 0.54 eV off on average (8% of the insulator's calculated gap), mostly too low. That missed our marks, but beat predicting no change between like cases. Against 36 measured valence offsets at insulators, HSE06 was 0.73 eV off on average (36% of their size), mostly too low. That missed our marks, but beat predicting no change between like cases. HSE06's isotropic hyperfine couplings were a median of 22% from 9 measured ones. That missed our marks, but beat predicting no change between like cases. This stack's HSE06 barrier for holes from Al₀.₂₅Ga₀.₇₅N into amorphous SiO₂, at its (0001) face, is 2.27 eV (70%) under one laboratory's measurement. A 4×4 k-mesh moved r²SCAN's formation energies of seven defects by up to 0.03 eV (about 1%) in a stack on Si that is 12 Å wide, and a Si vacancy's by 0.18 eV (about 5%) in one of 11 Å. The search for forms had one round unless the method says two, and it can miss a lower one, above all in a glass. After one round, a harder search put some charge over 0.1 eV lower in r²SCAN in 18 of 70 random defects, by 0.55 eV on average (19% of those formation energies) and up to 1.3. After two, a third round did so in 8 of 50 others, by 0.47 eV on average (23% of those formation energies) and up to 1.0. A state with fewer than two unpaired electrons had our DFT code's light search for lower electronic states, and its standard one lowered none of 180 such states. In 139 defects, VASP's r²SCAN levels on the same structures differed by 0.02 eV on average (0.8% of the first layer's HSE06 gap).", "notes": ["In HSE06's charge 0 and −1 one of the stack's own H atoms has left its bond (Ga149–H155), which makes another defect. Its energy and levels include that reaction.", "A cell of twice the area moves HSE06's energy of charge 0 by +0.25 eV and −1 by +0.20 eV, so the values aren't converged to better than that.", "The defect may have further levels in its own layer's wider gap, since a charge whose orbital lies in the bands of Al₀.₂₅Ga₀.₇₅N can't be kept on it here.", "In charge +1 it lies 2.2 Å into the amorphous SiO₂ from interface 1, the metal face, (0001), of Al₀.₂₅Ga₀.₇₅N under SiO₂.", "At a level outside the gap of Al₀.₂₅Ga₀.₇₅N, one of the two charges would in time give its carrier to those bands. It stays at the defect here, since this thin cell's gap is wider or its own atoms hold it."], "conventions": "Edges, levels and orbitals count from each functional's own valence edge of Al₀.₂₅Ga₀.₇₅N, where that layer comes nearest to the defect. A formation energy has the Fermi level there, and exchanges atoms with H₂ molecules. Atoms keep their numbers in the clean stack. The near atoms' places count from the defect's centre, with z across the layers. Each is at its periodic image nearest that, so a bond may cross the cell's edge. An IAO charge is an atom's charge in our DFT code's intrinsic atomic orbitals. A distortion includes any shift of whole layers against each other, which so small a cell can exaggerate.", "band_edges_eV": {"HSE06": {"Al₀.₂₅Ga₀.₇₅N": {"valence": 0.0, "conduction": 3.72}, "amorphous SiO₂": {"valence": -1.01, "conduction": 6.46}}, "HISS": {"Al₀.₂₅Ga₀.₇₅N": {"valence": 0.0, "conduction": 4.6}, "amorphous SiO₂": {"valence": -1.26, "conduction": 7.28}}, "TASK": {"Al₀.₂₅Ga₀.₇₅N": {"valence": 0.0, "conduction": 3.68}, "amorphous SiO₂": {"valence": -0.91, "conduction": 7.59}}, "r²SCAN": {"Al₀.₂₅Ga₀.₇₅N": {"valence": 0.0, "conduction": 2.9}, "amorphous SiO₂": {"valence": -0.74, "conduction": 5.62}}, "G₀W₀ from HSE06, in the bulk crystal, on HSE06's scale, with no like correction to the defect's levels": {"known_error": "G₀W₀'s edges aren't shown to be better than the hybrids'. It has no vertex terms or vibrations, its gap of Si is 1.41 eV, or 26% over the 1.12 measured at room temperature, and a start from r²SCAN made seven crystals' gaps 6 to 15% narrower.", "Al₀.₂₅Ga₀.₇₅N": {"valence": -0.83, "conduction": 3.65}}}, "lowest held charges as the Fermi level rises through the gap of Al₀.₂₅Ga₀.₇₅N": {"HSE06": ["+1", "−1"], "HISS": ["+1", "−1"], "TASK": ["+1", "−1"], "r²SCAN": ["+1", "−1"]}, "charge_transition_levels": [{"charges": "+1/0", "eV": {"HSE06": 4.5, "HISS": 4.91, "TASK": 4.16, "r²SCAN": 3.74}, "against Al₀.₂₅Ga₀.₇₅N": {"over the conduction edge": ["HSE06", "HISS", "TASK", "r²SCAN"]}, "in_HSE06": {"both_charges_can_be_the_lowest": false, "mass_weighted_distortion_angstrom_root_u": 23.2, "note": "The two charges differ in their bonds, so the distortion and any relaxation energy include that rebonding, which may have a barrier.", "from the edges of Al₀.₂₅Ga₀.₇₅N, eV": {"over_valence": 4.5, "under_conduction": -0.78}, "from the edges of amorphous SiO₂, eV": {"over_valence": 5.51, "under_conduction": 1.96}, "eV in a cell of twice the area": 4.73}}, {"charges": "+1/−1", "eV": {"HSE06": 2.96, "HISS": 3.44, "TASK": 2.58, "r²SCAN": 2.3}, "against Al₀.₂₅Ga₀.₇₅N": {"in the gap": ["HSE06", "HISS", "TASK", "r²SCAN"]}, "in_HSE06": {"both_charges_can_be_the_lowest": true, "mass_weighted_distortion_angstrom_root_u": 21.9, "note": "The two charges differ in their bonds, so the distortion and any relaxation energy include that rebonding, which may have a barrier.", "from the edges of Al₀.₂₅Ga₀.₇₅N, eV": {"over_valence": 2.96, "under_conduction": 0.76}, "from the edges of amorphous SiO₂, eV": {"over_valence": 3.97, "under_conduction": 3.5}, "eV in a cell of twice the area": 3.05}}, {"charges": "0/−1", "eV": {"HSE06": 1.42, "HISS": 1.98, "TASK": 1.0, "r²SCAN": 0.86}, "against Al₀.₂₅Ga₀.₇₅N": {"in the gap": ["HSE06", "HISS", "TASK", "r²SCAN"]}, "in_HSE06": {"both_charges_can_be_the_lowest": false, "mass_weighted_distortion_angstrom_root_u": 8.9, "that without the shift of the whole Al₀.₂₅Ga₀.₇₅N against the rest": 7.5, "note": "The two charges differ in their bonds, so the distortion and any relaxation energy include that rebonding, which may have a barrier.", "from the edges of Al₀.₂₅Ga₀.₇₅N, eV": {"over_valence": 1.42, "under_conduction": 2.3}, "from the edges of amorphous SiO₂, eV": {"over_valence": 2.43, "under_conduction": 5.04}, "at the fixed atoms of charge 0": {"vertical_level_eV": 2.74, "relaxation_energy_eV": 1.32}, "at the fixed atoms of charge −1": {"vertical_level_eV": 0.15, "relaxation_energy_eV": 1.27}, "eV in a cell of twice the area": 1.36}}], "U = E(q+1) + E(q−1) − 2E(q), in eV, by q": {"0": {"HSE06": -3.08, "HISS": -2.93, "TASK": -3.15, "r²SCAN": -2.88}}, "charge_states": [{"charge": "+1", "formation_energy_eV": {"HSE06": -2.28, "HISS": -2.74, "r²SCAN": -1.63}, "in_HSE06": {"net_spin_moment_mu_B": 0, "atoms": [{"atom": "H267", "bonds_angstrom": {"O260": 0.989}, "iao_charge": 0.42}], "new_bonds_angstrom": {"O260–H267": 0.99}, "largest_move_of_a_host_atom_angstrom": {"within 5 Å": 0.18, "beyond": 0.09}, "included_correction_for_periodic_images_eV": 0.18, "near_atoms_angstrom": {"O260": [-1.26, -0.76, -0.78], "H267": [-1.12, 0.03, -1.36], "O235": [-0.36, 2.28, 0.74], "O218": [1.29, 0.6, 2.02], "Si182": [-2.43, -0.67, 0.46], "Si203": [1.18, 2.05, 1.27], "H155": [-0.71, 0.57, -2.66], "O239": [-1.8, -1.19, 1.83], "O254": [-2.63, 0.93, 0.62], "O223": [2.08, 2.21, -0.09], "Si207": [-1.79, 2.07, 1.48], "Si201": [-1.26, -2.25, -1.76], "O152": [0.05, -2.24, -2.65], "O242": [-1.11, -3.24, -0.54], "O221": [-1.4, 1.57, 2.96], "O219": [3.48, 0.36, -1.22], "Si199": [1.6, -0.27, 3.38]}}, "change of HSE06's formation energy in a cell of twice the area, eV": 0.02, "higher_forms_without_the_electronic_search": {"r²SCAN": [{"eV_higher": 0.43, "net_spin_moment_mu_B": 0, "new_bonds_angstrom": {"O239–H267": 0.99}}, {"eV_higher": 0.53, "net_spin_moment_mu_B": 0, "new_bonds_angstrom": {"O218–H267": 0.98}, "broken_bonds_angstrom": {"Ga142–O154": 2.62}}, {"eV_higher": 1.05, "net_spin_moment_mu_B": 0, "new_bonds_angstrom": {"Ga147–O261": 2.16, "Si182–O241": 1.69, "O239–H267": 0.96}, "broken_bonds_angstrom": {"Ga147–O241": 2.77, "Ga150–O243": 2.9, "Si182–O239": 2.73}}]}}, {"charge": "0", "formation_energy_eV": {"HSE06": 2.22, "HISS": 2.17, "r²SCAN": 2.1}, "in_HSE06": {"net_spin_moment_mu_B": 1, "atoms": [{"atom": "H267", "bonds_angstrom": {"Si182": 1.465}, "iao_charge": -0.18}, {"atom": "O152", "bonds_angstrom": {"Ga149": 1.925, "Ga148": 1.939}, "bond_angles_degrees": [100.0], "iao_charge": -0.5, "iao_charge_in_the_clean_stack": -0.87}, {"atom": "Ga140", "bonds_angstrom": {"N124": 1.889, "N128": 1.898, "N127": 1.9}, "bond_angles_degrees": [114.2, 114.8, 117.7], "iao_charge": 1.0, "iao_charge_in_the_clean_stack": 0.97}, {"atom": "O151", "bonds_angstrom": {"Si191": 1.61, "Ga137": 1.846}, "bond_angles_degrees": [158.8], "iao_charge": -0.86, "iao_charge_in_the_clean_stack": -0.82}, {"atom": "Ga142", "bonds_angstrom": {"N126": 1.885, "N121": 1.905, "N135": 1.918}, "bond_angles_degrees": [115.6, 118.1, 118.4], "iao_charge": 0.98, "iao_charge_in_the_clean_stack": 0.99}, {"atom": "O154", "bonds_angstrom": {"Si178": 1.629, "Al144": 1.762}, "bond_angles_degrees": [149.9], "iao_charge": -0.92, "iao_charge_in_the_clean_stack": -0.86}, {"atom": "Ga149", "bonds_angstrom": {"O152": 1.925, "N133": 1.925, "N123": 1.957, "N135": 1.982}, "bond_angles_degrees": [71.6, 101.9, 107.0, 109.1, 118.4, 144.2], "iao_charge": 0.99, "iao_charge_in_the_clean_stack": 0.67}, {"atom": "H155", "bonds_angstrom": {"Al141": 1.567}, "iao_charge": -0.19, "iao_charge_in_the_clean_stack": -0.09}], "new_bonds_angstrom": {"Al141–H155": 1.57, "Ga149–O152": 1.92, "Si182–H267": 1.47, "Si201–O233": 1.61}, "broken_bonds_angstrom": {"Ga140–O151": 2.89, "Ga142–O154": 3.22, "Ga149–H155": 3.31, "O152–Si201": 2.88, "Si182–O233": 3.48}, "largest_move_of_a_host_atom_angstrom": {"within 5 Å": 2.73, "beyond": 1.23}, "hirshfeld_spins": {"O152": 0.66, "N123": 0.23}, "hyperfine_couplings_MHz": [{"atom": "O152", "isotope": "O-17", "isotropic": -30.1, "principal_values": [-255.4, 79.5, 85.5]}, {"atom": "Ga108", "isotope": "Ga-69", "isotropic": 47.9, "principal_values": [31.0, 31.5, 81.1]}, {"atom": "N123", "isotope": "N-14", "isotropic": 33.0, "principal_values": [19.2, 19.5, 60.4]}, {"atom": "O260", "isotope": "O-17", "isotropic": -5.7, "principal_values": [-12.4, -2.3, -2.3]}], "localised_orbitals": [{"eV": 2.48, "spin": "down", "filling": 0.0, "share_on_the_near_atoms": 0.62, "largest_shares": {"O152": 0.59, "N123": 0.21}}], "included_correction_for_periodic_images_eV": 0.0, "near_atoms_angstrom": {"H267": [0.0, 0.0, 0.0], "Si182": [-1.43, -0.06, 0.3], "O239": [-1.66, -0.96, 1.62], "O260": [-2.22, -0.71, -0.95], "O254": [-2.02, 1.44, 0.56], "O218": [1.53, 0.7, 2.14], "O235": [0.16, 2.77, 0.98], "Si203": [1.63, 2.18, 1.4], "Si207": [-1.33, 2.5, 1.57], "O223": [2.52, 2.16, 0.05], "H155": [1.87, -0.23, -2.78], "O242": [-1.07, -3.08, -1.02], "O152": [-0.63, -1.17, -3.17], "O219": [3.47, -0.04, -0.9], "Si201": [-2.48, -2.28, -1.25], "O221": [-1.08, 1.8, 3.0], "Si199": [1.79, -0.14, 3.52], "Si178": [3.65, 1.56, -0.97], "Ga149": [-0.99, 0.29, -4.37], "Al141": [2.1, -0.3, -4.33], "O154": [3.63, 2.11, -2.51], "Ga148": [-0.17, -2.55, -4.44], "N123": [0.45, -0.8, -5.13], "N135": [-0.56, 2.18, -4.78], "Ga142": [1.27, 2.75, -4.59], "N133": [-2.8, -0.07, -4.91], "N126": [2.57, 1.45, -4.98], "Al144": [4.21, 2.01, -4.17], "N121": [1.69, 4.58, -4.93], "N128": [-5.0, -2.32, -5.0], "Ga137": [3.52, 5.13, -4.26], "O151": [4.26, 5.68, -2.66], "Si191": [4.95, -5.71, -1.07], "N124": [4.26, -4.6, -5.08], "Ga140": [-5.45, -4.12, -4.61], "N127": [-4.07, -5.38, -4.95]}}, "change of HSE06's formation energy in a cell of twice the area, eV": 0.25, "higher_forms_without_the_electronic_search": {"r²SCAN": [{"eV_higher": 0.21, "net_spin_moment_mu_B": 1}, {"eV_higher": 0.27, "net_spin_moment_mu_B": 1, "new_bonds_angstrom": {"Si182–H267": 1.47, "Si201–O233": 1.68}, "broken_bonds_angstrom": {"Ga142–O154": 3.16, "Si182–O233": 3.42}}]}}, {"charge": "−1", "formation_energy_eV": {"HSE06": 3.64, "HISS": 4.14, "r²SCAN": 2.96}, "in_HSE06": {"net_spin_moment_mu_B": 0, "atoms": [{"atom": "H267", "bonds_angstrom": {"Si182": 1.468}, "iao_charge": -0.19}, {"atom": "Ga142", "bonds_angstrom": {"N126": 1.89, "N135": 1.917, "N121": 1.921}, "bond_angles_degrees": [114.9, 116.6, 120.1], "iao_charge": 0.97, "iao_charge_in_the_clean_stack": 0.99}, {"atom": "O154", "bonds_angstrom": {"Si178": 1.627, "Al144": 1.773}, "bond_angles_degrees": [145.3], "iao_charge": -0.92, "iao_charge_in_the_clean_stack": -0.86}, {"atom": "Ga149", "bonds_angstrom": {"N123": 1.933, "O152": 1.935, "N133": 1.949, "N135": 2.122}, "bond_angles_degrees": [83.8, 98.4, 101.2, 102.8, 117.7, 152.6], "iao_charge": 0.99, "iao_charge_in_the_clean_stack": 0.67}, {"atom": "H155", "bonds_angstrom": {"Al141": 1.581}, "iao_charge": -0.19, "iao_charge_in_the_clean_stack": -0.09}, {"atom": "Si182", "bonds_angstrom": {"H267": 1.468, "O260": 1.588, "O239": 1.622, "O254": 1.639}, "bond_angles_degrees": [107.5, 107.9, 108.4, 109.8, 110.6, 112.7], "iao_charge": 1.56, "iao_charge_in_the_clean_stack": 1.82}, {"atom": "O233", "bonds_angstrom": {"Si180": 1.581, "Si201": 1.716}, "bond_angles_degrees": [144.8], "iao_charge": -0.94, "iao_charge_in_the_clean_stack": -0.9}], "new_bonds_angstrom": {"Al141–H155": 1.58, "Ga149–O152": 1.94, "Si182–H267": 1.47, "Si201–O233": 1.72}, "broken_bonds_angstrom": {"Ga142–O154": 3.11, "Ga149–H155": 3.15, "Si182–O233": 3.3}, "largest_move_of_a_host_atom_angstrom": {"within 5 Å": 2.62, "beyond": 1.03}, "included_correction_for_periodic_images_eV": 0.13, "near_atoms_angstrom": {"H267": [0.07, 0.17, 0.0], "Si182": [-1.37, 0.05, 0.28], "O239": [-1.54, -0.84, 1.62], "O260": [-2.12, -0.57, -0.97], "O254": [-2.0, 1.54, 0.55], "O218": [1.53, 0.82, 2.12], "O235": [0.16, 2.91, 1.0], "Si203": [1.62, 2.3, 1.4], "H155": [1.75, -0.24, -2.78], "Si207": [-1.33, 2.6, 1.56], "O242": [-0.83, -3.06, -1.12], "Si201": [-2.16, -2.12, -1.52], "O223": [2.5, 2.33, 0.05], "O152": [-1.01, -1.44, -3.0], "O219": [3.44, 0.13, -0.89], "O221": [-1.07, 1.89, 3.0], "Si199": [1.82, -0.09, 3.46], "Si178": [3.61, 1.71, -0.99], "O233": [-3.1, -2.71, -0.21], "Ga149": [-1.05, 0.07, -4.2], "Al141": [2.01, -0.35, -4.34], "O154": [3.55, 2.23, -2.53], "N135": [-0.59, 2.08, -4.72], "N123": [0.38, -0.88, -5.11], "Ga142": [1.22, 2.68, -4.55], "Si180": [-4.1, -3.84, 0.25], "N133": [-2.86, -0.15, -4.88], "N126": [2.53, 1.4, -4.97], "Al144": [4.17, 1.98, -4.18], "N121": [1.66, 4.52, -4.91]}}, "change of HSE06's formation energy in a cell of twice the area, eV": 0.2, "higher_forms_without_the_electronic_search": {"r²SCAN": [{"eV_higher": 0.35, "net_spin_moment_mu_B": 0, "new_bonds_angstrom": {"Ga149–O152": 1.98, "Si182–H267": 1.47, "Si201–O233": 1.73}, "broken_bonds_angstrom": {"N135–Ga149": 2.55, "Ga142–O154": 3.14, "Si182–O233": 3.31}}, {"eV_higher": 0.86, "net_spin_moment_mu_B": 0, "new_bonds_angstrom": {"Al141–O152": 1.78, "Ga148–O247": 1.93, "Ga149–O247": 2.04, "Si201–H267": 1.46}, "broken_bonds_angstrom": {"N135–Ga149": 2.4, "Ga137–O151": 2.86, "Ga142–O154": 3.0, "Ga148–O152": 3.02, "Si201–O247": 3.04}}, {"eV_higher": 1.16, "net_spin_moment_mu_B": 0, "new_bonds_angstrom": {"Si182–H267": 1.47, "Si184–O233": 1.83}, "broken_bonds_angstrom": {"Ga142–O154": 3.0, "Si182–O233": 3.48}}, {"eV_higher": 1.84, "net_spin_moment_mu_B": 0, "new_bonds_angstrom": {"Si203–H267": 1.49}}, {"eV_higher": 1.96, "net_spin_moment_mu_B": 0, "new_bonds_angstrom": {"Si198–H267": 1.46}}, {"eV_higher": 2.06, "net_spin_moment_mu_B": 0, "new_bonds_angstrom": {"Si199–H267": 1.49}}, {"eV_higher": 2.26, "net_spin_moment_mu_B": 0, "new_bonds_angstrom": {"Si189–H267": 1.52}}, {"eV_higher": 2.8, "net_spin_moment_mu_B": 0, "new_bonds_angstrom": {"Si207–H267": 1.55}}, {"eV_higher": 2.84, "net_spin_moment_mu_B": 0, "new_bonds_angstrom": {"Si200–H267": 1.54}}]}}], "agreement_of_the_functionals": {"formation_energies_of_one_sign": "3 of 3"}, "run_times": ["r²SCAN relaxation in our DFT code, 27 runs (266 to 267 atoms): 43 to 850 s each on 16 vCPUs (AMD EPYC, Intel Xeon, Intel Xeon 6975P-C).", "search of the defect's forms with the learned potential PET-MAD, 2 runs (267 atoms): 367 to 589 s each on 16 vCPUs (AMD EPYC).", "r²SCAN single point with a search for lower states in our DFT code, 6 runs (266 to 267 atoms): 146 to 736 s each on 16 vCPUs (AMD EPYC, AMD EPYC 9755, Intel Xeon, Intel Xeon 6975P-C).", "r²SCAN rough single points on the proposed forms in our DFT code, 6 runs (267 atoms): 50 to 172 s each on 16 vCPUs (AMD EPYC, Intel Xeon).", "relaxations with a learned potential, and not DFT, 6 runs (267 atoms): 8 to 19 s each on one shared H100.", "HSE06 relaxation in our DFT code, 4 runs (266 to 533 atoms): 25 to 107 s each on one H100.", "HSE06 single point with a search for lower states in our DFT code (266 atoms): 35 s on one H200.", "HSE06 relaxation in our DFT code, 2 runs (267 atoms): 571 to 637 s each on 16 vCPUs (AMD EPYC 9755).", "HSE06 relaxation in our DFT code (267 atoms): 1,085 s on 32 vCPUs (AMD EPYC 9755).", "HSE06 single point with a search for lower states in our DFT code, 6 runs (267 atoms): 592 to 4,203 s each on 32 vCPUs (AMD EPYC, Intel Xeon).", "HISS single point with a search for lower states in our DFT code, 3 runs (267 atoms): 804 to 1,536 s each on 32 vCPUs (Intel Xeon).", "HISS single point with a search for lower states in our DFT code (266 atoms): 73 s on one H100.", "TASK single point with a search for lower states in our DFT code, 4 runs (266 to 267 atoms): 122 to 300 s each on 16 vCPUs (AMD EPYC, Intel Xeon).", "HSE06 relaxation in our DFT code (532 atoms): 41 s on one H200."]}